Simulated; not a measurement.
{"formula": "CaBi2", "space_group": "Cmcm", "property": "the elastic constants, and the bulk, shear and Young's moduli, in a hybrid", "method": {"name": "small strains in a hybrid, starting from the crystal as relaxed in HSEsol", "program": "dft", "run_in": "HSEsol", "as_run": ["The DFT code strained the relaxed crystal in HSEsol. Its stresses are corrected for a coarse k-mesh by runs of r²SCAN. r²SCAN has next to no gap there, so a second coarse mesh checks that correction."], "in_general": "The crystal is strained slightly along each independent direction, in the hybrid that relaxed it and its own magnetic order. Each cell's atoms are relaxed on a coarse k-mesh, and r²SCAN's change of stress on a fine one corrects for that, except in a magnetic or correlated insulator, or where a strain nearly closes r²SCAN's gap. The moduli are Hill's means at 0 K. The DFT code relaxes the crystal and each strained cell's atoms, and gives the stresses. Our own scripts combine them and fit the constants.", "caveats": ["Those differ slightly, which adds to the error of any difference between the runs, and can by itself fail a check."]}, "caution": "Some of these results are doubtful; see the notes after them.", "structure": {"cell": {"a": 4.734, "b": 16.895, "c": 4.485}, "sites": [["Ca", "4c", 0, 0.1002, 0.25], ["Bi", "4c", 0, 0.4352, 0.25], ["Bi", "4c", 0, 0.7425, 0.25]], "relaxed_in": "HSEsol", "starting_structure": "a measured one from the Crystallography Open Database"}, "values": {"bulk_modulus_in_GPa": 44, "shear_modulus_in_GPa": 21, "Young's_modulus_in_GPa": 54}, "notes_on_the_results": {"notes": ["The DFT code strained the relaxed crystal in HSEsol. Its stresses are corrected for a coarse k-mesh by runs of r²SCAN. r²SCAN has next to no gap there, so a second coarse mesh checks that correction.", "Elastic constants in GPa (atoms relaxed under strains of about 2%, x along a and y in the plane of a and b): C₁₁ = 79.4, C₁₂ = 19.6, C₁₃ = 45.3, C₂₂ = 64.9, C₂₃ = 29.7, C₃₃ = 71.2, C₄₄ = 26.1, C₅₅ = 28.9, C₆₆ = 14.9.", "A polycrystal, by Hill's mean: bulk modulus 44.2 GPa, shear modulus 20.9 GPa, Young's modulus 54.2 GPa, Poisson's ratio 0.30.", "A strain moves atoms by up to 0.07 Å, so a constant may depend on the strain's size.", "With 189 k-points on the coarse mesh in place of 100, the bulk and shear moduli are 44.3 and 21.3 GPa, and single strains' stiffnesses move by up to 6%.", "Held at HSEsol's lattice and not its own, and with its atoms relaxed, r²SCAN gives a bulk modulus of 48.9 GPa and a shear modulus of 22.3 GPa."], "on_the_method": {"caveats": ["With 189 k-points on the coarse mesh in place of 100, the bulk and shear moduli are 44.3 and 21.3 GPa, and single strains' stiffnesses move by up to 6%."]}}, "run_times": {"this_calculation": ["r²SCAN relaxation in a fixed cell for the elastic constants, 7 runs (6 atoms, 2,940 k-points): from 75 s (3 steps) to 2.0 min (6 steps) on 16 vCPUs, summing to 12 min.", "HSEsol relaxation in a fixed cell for the elastic constants, 6 runs (6 atoms, 100 k-points): from 3.4 min to 7.9 min (both of those: 5 steps) on 16 vCPUs, summing to 30 min.", "r²SCAN single point for the elastic constants, 12 runs (6 atoms): from 4 s (100 k-points) to 9 s (189 k-points) on 4 vCPUs (AMD EPYC), summing to 85 s.", "r²SCAN single point for the elastic constants, 6 runs (6 atoms, 2,940 k-points): 16 to 41 s each on 16 vCPUs, summing to 2.4 min.", "HSEsol single point for the elastic constants, 6 runs (6 atoms, 189 k-points): 2.0 to 5.2 min each on 16 vCPUs (AMD EPYC), summing to 22 min.", "Together these used 18 vCPU-hours."]}}